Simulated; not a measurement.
{"formula": "Ba3Au4Si4", "space_group": "C2/m", "property": "relaxed structure and formation energy", "method": {"name": "r²SCAN", "program": "our DFT code", "known_error": "On alloys and other crystals with few anions or none in our tests, it missed measured formation enthalpies by 0.05 eV per atom and volumes by 1.5% on average. Its competing phases and elements may have used any of our builds. Put on one zero, their energies agreed within 0.13 meV per atom in nine of ten, but about one magnetic run in fifty ended in another state."}, "notes": ["A learned potential took the relaxation's first steps, and DFT finished it. No distortion of lower symmetry was looked for, except any that an order of spins or orbitals brings, so the crystal may be unstable against one.", "The values with spin–orbit coupling rest on a further run, with no atom moved. All the others leave it out. In our tests on six compounds, our DFT code and VASP differed by 0.01 eV per atom on average in the coupling's effect on the formation energy.", "The hull is built from a list of measured and predicted phases of these elements, in the same method. Most of those were relaxed by a learned potential and then loosely by DFT, which in a few left the potential's cell as it was.", "In our tests the cohesive energies of 22 transition metals missed by 0.4 eV per atom on average, and a compound carries its elements' errors in proportion.", "The states at the Fermi level are averaged over about 0.1 eV.", "A label such as Ba1 counts that element's sites, in the structure's order.", "The formation energy is relative to bcc Ba, fcc Au and diamond Si.", "Our list of phases has no other structure of this formula, so none was compared."], "structure": {"cell": {"a": 25.471, "b": 4.461, "c": 4.812, "beta": 100.89}, "sites": [["Ba", "2a", 0, 0, 0], ["Ba", "4i", 0.352, 0, 0.8501], ["Au", "4i", 0.098, 0, 0.594], ["Au", "4i", 0.2514, 0, 0.2239], ["Si", "4i", 0.2001, 0, 0.6792], ["Si", "4i", 0.4525, 0, 0.4497]], "relaxed_in": "r²SCAN", "before_relaxation": {"source": "a calculated one from the Alexandria database", "space_group": "C2/m", "cell": {"a": 25.704, "b": 4.504, "c": 4.807, "beta": 100.78}, "sites": [["Ba", "2a", 0, 0, 0], ["Ba", "4i", 0.3522, 0, 0.851], ["Au", "4i", 0.0979, 0, 0.5954], ["Au", "4i", 0.2503, 0, 0.2347], ["Si", "4i", 0.1999, 0, 0.6868], ["Si", "4i", 0.4526, 0, 0.4485]]}}, "values": {"formation_energy_eV_per_atom": -0.582, "energy_above_hull_meV_per_atom": 55, "cohesive_energy_eV_per_atom": 4.08, "band_gap_eV": 0.0, "states_at_fermi_level_per_eV_per_atom": 0.49, "unenhanced_sommerfeld_coefficient_mJ_per_K2_per_mol_of_atoms": 1.16, "density_g_per_cm3": 8.12, "volume_Å3_per_atom": 24.41, "magnetic_order": "none", "formation_energy_with_spin_orbit_eV_per_atom": -0.6, "band_gap_with_spin_orbit_eV": 0.0, "states_at_fermi_level_with_spin_orbit_per_eV_per_atom": 0.49, "dimensions_of_bonding": 3, "is_polar": false, "nearest_neighbours_Å": {"Si–Si": 2.38, "Au–Si": 2.55, "Ba–Au": 3.4}, "neighbours": {"Ba1": "4 Au (2 at 3.42 and 2 at 3.45 Å) and 8 Si (4 at 3.48 and 4 at 3.50 Å)", "Ba2": "8 Au at 3.40 to 3.57 Å and 6 Si (2 at 3.46, 2 at 3.48 and 2 at 3.61 Å) [1 more Si at 3.80 Å]", "Au1": "3 Si at 2.56 Å and 6 Ba at 3.42 to 3.53 Å", "Au2": "4 Si (2 at 2.55, 1 at 2.70 and 1 at 2.76 Å), 2 Au at 3.09 Å and 4 Ba (1 at 3.40, 2 at 3.42 and 1 at 3.57 Å) [2 more Au at 3.48 Å]", "Si1": "5 Au at 2.55 to 2.76 Å and 4 Ba (2 at 3.46 and 2 at 3.61 Å) [1 more Ba at 3.80 Å]", "Si2": "1 Si at 2.38 Å, 2 Au at 2.56 Å and 6 Ba (4 at 3.48 and 2 at 3.50 Å)"}, "lowest_mixture_of_other_formulas": [{"formula": "Ba2AuSi3", "space_group": "Fddd", "share_of_atoms": 0.545, "formation_energy_eV_per_atom": -0.658, "structure_is_by_analogy": true}, {"formula": "BaAu3Si", "space_group": "P4/nmm", "share_of_atoms": 0.455, "formation_energy_eV_per_atom": -0.612, "structure_is_from": "OQMD"}], "energy_above_that_mixture_meV_per_atom": 55}, "notes_on_the_results": {"notes": ["No lower state came from starting with parallel or opposed spins."]}, "run_times": {"relaxation_and_ground_state": ["The learned potential PET-MAD, first guess at the structure, which DFT may not use (11 atoms): 10 s on 4 vCPUs (AMD EPYC).", "Our DFT code, r²SCAN single point, 4 runs (11 atoms): from 13 s (150 k-points, light settings) to 16 s (128 k-points, light settings) on 4 vCPUs (AMD EPYC), summing to 58 s.", "Our DFT code, r²SCAN single point, 8 runs (spin-polarised, light settings): from 9 s (11 atoms, 128 k-points) to 29 s (22 atoms, 80 k-points) on 16 vCPUs (AMD EPYC), summing to 2.2 min.", "Our DFT code, r²SCAN relaxation, 2 runs (11 atoms): 19 s (144 k-points, 7 steps) and 26 s (400 k-points, 5 steps) on 16 vCPUs (AMD EPYC).", "Our DFT code, r²SCAN single point with band energies (11 atoms, 160 k-points, bands at 222 k-points): 17 s on 16 vCPUs (AMD EPYC).", "Our DFT code, r²SCAN single point with density of states (11 atoms, 100 k-points, 800-point k-mesh for the density of states): 14 s on 16 vCPUs (AMD EPYC).", "Our DFT code, r²SCAN+SOC single point with density of states (11 atoms, 100 k-points, 800-point k-mesh for the density of states): 50 s on 16 vCPUs (AMD EPYC).", "Together these used 74 vCPU-minutes."]}}